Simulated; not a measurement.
{"formula": "Y4IrTe", "space_group": "Pnma", "property": "Mössbauer parameters", "of": {"nucleus": "193Ir"}, "method": {"name": "r²SCAN", "program": "dft", "known_error": "These runs use the DFT code's usual PAW data, as the ground state did."}, "notes": ["The hyperfine field rests on the calculated magnetic order, leaves out its orbital and dipolar parts, which can be as large, and isn't given as a value. It has hardly been tested at this nucleus, and may be several times off.", "Spin–orbit coupling is left out, which can move the gradients at and beside Ir and Te. In our tests it moved some heavy elements' by next to nothing, and Bi's in Bi₂Se₃ by over half.", "The gradients are those of the magnetic state, whose order, uneven filling of the orbitals or slight distortion can give a site a gradient or an asymmetry that the structure's symmetry forbids."], "caution": "The crystal's structure or ground state is in some doubt; see the notes after the results.", "structure": {"cell": {"a": 8.109, "b": 4.051, "c": 19.483}, "sites": [["Y", "4c", 0.0006, 0.25, 0.0677], ["Y", "4c", 0.3541, 0.25, 0.1453], ["Y", "4c", 0.3621, 0.25, 0.9515], ["Y", "4c", 0.4612, 0.25, 0.715], ["Ir", "4c", 0.2433, 0.25, 0.5473], ["Te", "4c", 0.2373, 0.25, 0.3091]], "relaxed_in": "r²SCAN", "starting_structure": "a calculated one from the Alexandria database"}, "values": {"sites": {"Ir": {"isomer_shift_mm_per_s": 2.36, "quadrupole_splitting_mm_per_s": 3.09, "Vzz_1e21_V_per_m2": 19.9, "asymmetry": 0.18, "Vzz_axis": "along b", "contact_hyperfine_field_T": null}}}, "ground_state": {"method": "r²SCAN", "program": "dft", "energy_above_hull_meV_per_atom": 21, "magnetic_order": "ferromagnetic", "kind_of_order_is_decided_in_this_method": false}, "notes_on_the_results": {"notes": ["The parameters are for atoms at rest. Velocities are for the γ ray of 73 keV. The splitting has the sign of eQVzz, for the ground level's tabulated quadrupole moment Q of +751 mb (Stone, IAEA, INDC(NDS)-0833, 2021).", "At Ir the calculation gives a contact hyperfine field of zero.", "By Löwdin's projections in the DFT code, Ir's d orbitals hold 8.11 electrons, and dxy + dx²−y² − (dxz + dyz)/2 − dz² is 0.00, with z along the axis of Vzz. These counts move charge from anions to cations, so they compare only between sites with like neighbours, and to about 0.03 electron. A positive imbalance makes Vzz more positive, but uneven p orbitals, which aren't counted, often outweigh it.", "The isomer shift is against Ir metal, from the density at the nucleus by a straight line that is fitted to the measured shifts of 7 sites. So few sites make the known error itself unsure, and five of them are complex ions, which we calculated in salts of our own choice.", "The remaining notes are on the crystal's structure and ground state.", "The magnetic order is undecided, since the lowest states are too close to rank with confidence. DFT often gives a metal weak moments that the real one lacks, so this one's may not be real."]}, "run_times": {"this_property": ["r²SCAN single point with electric field gradients (24 atoms, 336 k-points, spin-polarised): 4.4 min on 16 vCPUs (Intel Xeon).", "r²SCAN single point with electric field gradients on a coarser k-mesh as a check (24 atoms, 140 k-points, spin-polarised): 2.5 min on 16 vCPUs (Intel Xeon).", "r²SCAN single point (24 atoms, 140 k-points, spin-polarised): 2.0 min on 16 vCPUs (Intel Xeon).", "Together these used 2.4 vCPU-hours."]}}